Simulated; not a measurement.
{"formula": "Sr4HfN4", "space_group": "P-1", "property": "relaxed structure and formation energy", "method": {"name": "r²SCAN", "program": "dft", "known_error": "On compounds other than oxides and halides in our tests, it missed measured formation enthalpies by 0.06 eV per atom and volumes by 1.6% on average. Its competing phases and elements may have used any of our builds. Put on one zero, their energies agreed within 0.13 meV per atom in nine of ten, but about one magnetic run in fifty ended in another state."}, "notes": ["The values with spin–orbit coupling rest on a further run, with no atom moved. All the others leave it out.", "The hull is built from a list of measured and predicted phases of these elements, in the same method. Most of those were relaxed by a learned potential and then loosely by DFT, which in a few left the potential's cell as it was.", "In our tests the cohesive energies of 22 transition metals missed by 0.4 eV per atom on average, and a compound carries its elements' errors in proportion.", "A label such as Sr1 counts that element's sites, in the structure's order.", "The formation energy is relative to fcc Sr (ferromagnetic in r²SCAN, unlike the real metal; the moments lower that metal by about 8 meV per Sr atom), hcp Hf and N₂ molecules.", "Our list of phases has no other structure of this formula, so none was compared.", "The gap in r²SCAN is typically 20 to 30% too narrow, by our tests."], "structure": {"cell": {"a": 6.469, "b": 6.451, "c": 9.62, "alpha": 79.55, "beta": 71.67, "gamma": 67.51}, "sites": [["Sr", "2i", 0.0176, 0.2711, 0.43], ["Sr", "2i", 0.0856, 0.7627, 0.1751], ["Sr", "2i", 0.2651, 0.2544, 0.0215], ["Sr", "2i", 0.4566, 0.23, 0.6092], ["Hf", "2i", 0.349, 0.7152, 0.7581], ["N", "2i", 0.1425, 0.5173, 0.8051], ["N", "2i", 0.2052, 0.969, 0.6146], ["N", "2i", 0.324, 0.4815, 0.3658], ["N", "2i", 0.3346, 0.8781, 0.9298]], "relaxed_in": "r²SCAN", "before_relaxation": {"source": "a guess, made by putting other elements into a known structure and scaling its cell", "space_group": "P-1", "cell": {"a": 6.445, "b": 6.448, "c": 9.719, "alpha": 80.41, "beta": 71.15, "gamma": 67.92}, "sites": [["Sr", "2i", 0.0233, 0.2662, 0.4265], ["Sr", "2i", 0.1074, 0.742, 0.1831], ["Sr", "2i", 0.2583, 0.2476, 0.0136], ["Sr", "2i", 0.4526, 0.2376, 0.6029], ["Hf", "2i", 0.3454, 0.7176, 0.76], ["N", "2i", 0.1361, 0.5174, 0.8028], ["N", "2i", 0.1993, 0.9752, 0.6198], ["N", "2i", 0.3267, 0.4801, 0.3724], ["N", "2i", 0.3491, 0.8559, 0.9373]]}}, "values": {"formation_energy_eV_per_atom": -1.156, "energy_above_hull_meV_per_atom": 0, "cohesive_energy_eV_per_atom": 4.79, "band_gap_eV": 1.25, "gap_is_direct": false, "least_direct_gap_eV": 1.37, "density_g_per_cm3": 5.53, "volume_Å3_per_atom": 19.51, "magnetic_order": "none", "formation_energy_with_spin_orbit_eV_per_atom": -1.156, "band_gap_with_spin_orbit_eV": 1.25, "least_direct_gap_with_spin_orbit_eV": 1.37, "dimensions_of_bonding": 3, "is_polar": false, "nearest_neighbours_Å": {"Hf–N": 2.07, "Sr–N": 2.56}, "neighbours": {"Sr1": "5 N at 2.59 to 2.71 Å [SrN₅ square pyramid]", "Sr2": "5 N (4 at 2.57 to 2.73 and 1 at 3.14 Å) [distorted SrN₅ trigonal bipyramid]", "Sr3": "4 N (3 at 2.56 and 1 at 2.66 Å) [SrN₄, with angles of 88 to 127°]", "Sr4": "6 N (5 at 2.64 to 2.82 and 1 at 3.55 Å), 2 Hf at 3.36 and 3.42 Å and 7 Sr at 3.46 to 3.78 Å [1 more N at 4.24 Å]", "Hf": "4 N (2 at 2.07, 1 at 2.08 and 1 at 2.10 Å) [HfN₄ tetrahedron, angles 103 to 118°]", "N1, N2 and N3": "1 Hf at 2.07 to 2.10 Å and 5 Sr at 2.56 to 2.82 Å", "N4": "1 Hf at 2.07 Å and 5 Sr (3 at 2.56 to 2.57, 1 at 3.14 and 1 at 3.55 Å)"}, "shortest_distances_of_other_pairs_Å": {"Sr–Sr": 3.36}, "lowest_mixture_of_other_formulas": [{"formula": "Sr7HfN6", "space_group": "Pbcn", "share_of_atoms": 0.778, "formation_energy_eV_per_atom": -0.961, "structure_is_from": "the Materials Project"}, {"formula": "SrHfN2", "space_group": "P4/nmm", "share_of_atoms": 0.222, "formation_energy_eV_per_atom": -1.616, "structure_is_from": "the Materials Project"}], "energy_above_that_mixture_meV_per_atom": -49}, "notes_on_the_results": {"notes": ["DFT reaches this structure both by itself and after a learned potential has taken the relaxation's first steps. No distortion of lower symmetry was looked for, except any that an order of spins or orbitals brings, so the crystal may be unstable against one.", "Through its 4 to 6 N, each Sr shares a face with 0 to 1 Sr, edges with 4 to 7 Sr and 0 to 3 Hf, and corners with 6 to 9 Sr (Sr–N–Sr 81 to 170°) and 0 to 4 Hf. Through its 4 N, Hf shares edges with 5 Sr, and corners with 10 Sr.", "The relaxed crystal is itself among the listed phases, one from our own calculations.", "No moments survive from a start with parallel spins.", "The band gap is indirect, from the zone-boundary point k = (0.5, 0.5, 0) to Γ. The least direct gap lies at Γ. Here k is in the reciprocal axes of the conventional cell."]}, "run_times": {"relaxation_and_ground_state": ["The learned potential PET-MAD, first guess at the structure, which DFT may not use (18 atoms): 19 s on 4 vCPUs (AMD EPYC).", "r²SCAN single point, 3 runs (18 atoms): from 11 s to 14 s (both of those: 32 k-points, spin-polarised) on 16 vCPUs (AMD EPYC), summing to 38 s.", "r²SCAN single point (18 atoms, 18 k-points): 11 s on 4 vCPUs (AMD EPYC).", "r²SCAN relaxation, 2 runs (18 atoms): 11 s (18 k-points, 7 steps) and 12 s (32 k-points, 6 steps) on 16 vCPUs (AMD EPYC).", "r²SCAN single point with band energies, 2 runs (18 atoms, 32 k-points): 9 s (bands at 36 k-points) and 22 s (bands at 130 k-points) on 16 vCPUs (AMD EPYC).", "r²SCAN+SOC single point with band energies (18 atoms, 18 k-points, bands at 13 k-points): 18 s on 16 vCPUs (AMD EPYC).", "Together these used 31 vCPU-minutes."]}}